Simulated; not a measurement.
{"formula": "Ca5V3O13", "space_group": "P6_3/m", "property": "refractive index and optical absorption", "method": {"name": "r²SCAN by independent particles, moved to HSE06's gap, without excitons, local fields, phonons or spin–orbit coupling", "program": "dft", "known_error": "We have no test on magnets, and in our tests on 54 other crystals with direct gaps over 1.2 eV, it missed the refractive index measured below the gap by 3% on average."}, "notes": ["In a magnet one shift for all transitions is crude, and those within an ion's own shell, which colour many such crystals, are missing.", "The onsets share the error of HSE06's gap. We have no test on such magnets, and in our tests on 44 magnetic insulators of 3d metals HSE06 missed the measured gap by 0.7 eV on average.", "The remaining notes are on the crystal's structure and ground state.", "Where the moments lie on non-metals, the gap in r²SCAN can be far narrower than a hybrid functional's.", "r²SCAN can choose the wrong magnetic order, or give one to a crystal that really has none."], "values": {"refractive_index_at_long_wavelengths": 1.88, "electronic_permittivity": 3.52, "refractive_index_at_589_nm": 1.92, "refractive_index_at_589_nm_by_polarisation": {"across c": 1.92, "along c": 1.9}, "birefringence_at_long_wavelengths": 0.022, "birefringence_at_589_nm": 0.027, "abbe_number": 32, "onset_of_direct_absorption_at_1_per_μm_eV": 3.48, "onset_above_band_gap_eV": 0.05, "onset_of_direct_absorption_at_10_per_μm_eV": 5.92, "direct_absorption_at_589_nm_per_μm": 0, "efficiency_of_an_ideal_solar_cell_0.5_μm_thick_by_direct_absorption_percent": 1.1}, "structure": {"cell": {"a": 9.872, "c": 6.879}, "sites": [["Ca", "4f", "1/3", "2/3", 0.0027], ["Ca", "6h", 0.2534, 0.0135, 0.25], ["V", "6h", 0.4037, 0.3733, 0.25], ["O", "2a", 0, 0, 0.25], ["O", "6h", 0.1649, 0.6642, 0.25], ["O", "6h", 0.5313, 0.1369, 0.25], ["O", "12i", 0.0884, 0.3396, 0.5545]], "relaxed_in": "r²SCAN", "starting_structure": "a calculated one from the Materials Project"}, "ground_state": {"method": "r²SCAN", "program": "dft", "energy_above_hull_meV_per_atom": 9, "magnetic_order": "antiferromagnetic"}, "notes_on_the_results": {"notes": ["Every transition is moved up by 1.51 eV, which makes the least direct gap 3.44 eV, as in HSE06. That is also its band gap, to within 0.02 eV.", "The transition across r²SCAN's least direct gap, at H, is weak: its Kane energy 2|p|²/m is 0.02 eV, as a mean over polarisations (0.02 across c and 0.00 along c). That is summed over the 2 transitions within about 0.03 eV of the lowest. The first transition at that point whose mean Kane energy is 1 eV or more lies 2.49 eV higher.", "Some polarisation reaches 1 per μm at 3.46 eV, and at 4.05 eV all of them do, a spread of 0.59 eV. By axis, it is first reached at 3.46 eV across c and 4.05 eV along c. In between, the strongest absorption falls back to 1.1 per μm, at 3.57 eV.", "Up to 10 eV, the mean ε₂, smoothed, has peaks of 0.20 at 4.1 eV, 4.8 at 6.3 eV and 5.7 at 9.4 eV.", "The remaining notes are on the crystal's structure and ground state.", "The crystal's relaxation began in space group P6_3 with 42 atoms in the primitive cell, and ended within 0.03 Å of the higher symmetry of space group P6_3/m."]}, "run_times": {"this_property": ["HSE06 single point with band energies (42 atoms, 3×3×3 k-mesh, bands at 4 k-points, spin-polarised): 2.3 min on 32 vCPUs (AMD EPYC).", "r²SCAN single point with independent-particle optics, 2 runs (42 atoms, 96 k-points, spin-polarised): 2.1 min (1 k-point for the optics, 139 empty bands) and 37 min (205 empty bands) on 16 vCPUs (AMD EPYC).", "Together these used 12 vCPU-hours."]}}